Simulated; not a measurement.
{"formula": "NiCuAu", "space_group": "Cmcm", "property": "electric field gradients and quadrupole couplings", "method": {"name": "r²SCAN", "program": "our DFT code", "known_error": "These runs use our DFT code's usual PAW data, as the ground state did."}, "notes": ["The gradients are for atoms at rest. Vzz is the tensor's principal value of largest size. A coupling is the size of eQVzz/h, for the isotope's tabulated quadrupole moment Q (Stone, IAEA, INDC(NDS)-0833, 2021).", "Spin–orbit coupling is left out, which can move the gradients at and beside Au. In our tests it moved some heavy elements' by next to nothing, and Bi's in Bi₂Se₃ by over half.", "The gradients are those of the magnetic state, whose order, uneven filling of the orbitals or slight distortion can give a site a gradient or an asymmetry that the structure's symmetry forbids. Where it makes a site's atoms differ, the largest is given. An NQR line leaves out the hyperfine field of that order, which would split it."], "caution": "Some of these results are doubtful; see the notes after them.", "values": {"sites": {"Ni": {"Vzz_1e21_V_per_m2": -2.44, "asymmetry": 0.23, "isotope": "61Ni", "quadrupole_coupling_size_MHz": 9.55, "highest_NQR_line_MHz": 4.82}, "Cu": {"Vzz_1e21_V_per_m2": 0.99, "asymmetry": 0.53, "isotope": "63Cu", "quadrupole_coupling_size_MHz": 5.29, "highest_NQR_line_MHz": 2.77}, "Au": {"Vzz_1e21_V_per_m2": 5.03, "asymmetry": 0.36, "Vzz_axis": "along a", "isotope": "197Au", "quadrupole_coupling_size_MHz": 66.6, "highest_NQR_line_MHz": 34.0}}}, "structure": {"cell": {"a": 3.654, "b": 11.413, "c": 3.788}, "sites": [["Ni", "4c", 0, 0.2481, 0.25], ["Cu", "4c", 0, 0.5932, 0.25], ["Au", "4c", 0, 0.9097, 0.25]], "relaxed_in": "r²SCAN", "starting_structure": "a calculated one from the Alexandria database"}, "ground_state": {"method": "r²SCAN", "program": "our DFT code", "energy_above_hull_meV_per_atom": 87, "magnetic_order": "ferromagnetic", "kind_of_order_is_decided_in_this_method": false}, "notes_on_the_results": {"notes": ["By Löwdin's projections in our DFT code, Au's d orbitals hold 9.72 electrons, and dxy + dx²−y² − (dxz + dyz)/2 − dz² is −0.01, with z along the axis of Vzz. These counts move charge from anions to cations, so they compare only between sites with like neighbours, and to about 0.03 electron. A positive imbalance makes Vzz more positive, but uneven p orbitals, which aren't counted, often outweigh it.", "The gradient at Au is less sure than the known error says. Those of linear gold(I) were 11 to 38% too small, and those of square-planar gold(III) up to 1.9 mm/s off, most of all where the measured one is near zero.", "The gradient at Ni is less sure than the known error says. In our repeats of gradients over 0.3 × 10²¹ V/m² that passed our other checks, our DFT code's and VASP's sizes differed by over a quarter at 17 of 48 sites of Ni, against 4% of the sites of most other elements.", "At Ni and Cu, a coarser mesh of k-points may change the gradient by up to a quarter, or by 0.04 × 10²¹ V/m² where it is small.", "The remaining notes are on the crystal's structure and ground state.", "The magnetic order is undecided, since the lowest states are too close to rank with confidence. DFT often gives a metal weak moments that the real one lacks, so this one's may not be real."]}, "run_times": {"this_property": ["Our DFT code, r²SCAN single point with electric field gradients (6 atoms, 4,992 k-points, spin-polarised): 63 s on 16 vCPUs (Intel Xeon).", "Our DFT code, r²SCAN single point with electric field gradients on a coarser k-mesh as a check (6 atoms, 2,304 k-points, spin-polarised): 69 s on 16 vCPUs (Intel Xeon).", "Our DFT code, r²SCAN single point (6 atoms, 1,344 k-points, spin-polarised): 43 s on 16 vCPUs (AMD EPYC).", "Together these used 47 vCPU-minutes."]}}